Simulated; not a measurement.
{"formula": "CsCeTeSe", "space_group": "P-3m1", "property": "electric field gradients and quadrupole couplings", "method": {"name": "r²SCAN+rVV10", "program": "dft", "known_error": "In our tests on 74 crystals, none a known magnet or with a U, 83 quadrupole couplings lay typically 10% from the measured ones, but small ones can be far off, and in four salts with nearly degenerate d orbitals Fe's Mössbauer splittings were mostly 1.6 to 3 times too large."}, "notes": ["The gradients are for atoms at rest. Vzz is the tensor's principal value of largest size. A coupling is the size of eQVzz/h, for the isotope's tabulated quadrupole moment Q (Stone, IAEA, INDC(NDS)-0833, 2021). A site's number counts its element's sites in the structure's order.", "Spin–orbit coupling is left out, which can move the gradients at and beside Ce and Te. In our tests it moved some heavy elements' by next to nothing, and Bi's in Bi₂Se₃ by over half.", "The gradients are those of the magnetic state, whose order, uneven filling of the orbitals or slight distortion can give a site a gradient or an asymmetry that the structure's symmetry forbids. Where it makes a site's atoms differ, the largest is given. An NQR line leaves out the hyperfine field of that order, which would split it.", "The remaining notes are on the crystal's structure and ground state.", "r²SCAN leaves the 4f electron of trivalent Ce at the Fermi level, which can make an insulator a metal. A partly filled 4f shell has several states in r²SCAN, and a calculation can end in one that is up to 0.1 eV per atom above the lowest.", "With spin–orbit coupling a gap in r²SCAN+rVV10 is usually too narrow, so it needn't be nearer the real one than the gap without.", "r²SCAN+rVV10 can choose the wrong magnetic order, or give one to a crystal that really has none."], "caution": "The crystal's structure or ground state is in some doubt; see the notes after the results.", "structure": {"cell": {"a": 4.532, "c": 17.195}, "sites": [["Cs", "2d", "1/3", "2/3", 0.2362], ["Ce", "1a", 0, 0, 0], ["Ce", "1b", 0, 0, 0.5], ["Te", "2d", "1/3", "2/3", 0.6058], ["Se", "2d", "1/3", "2/3", 0.9108]], "relaxed_in": "r²SCAN+rVV10", "starting_structure": "a calculated one from the Open Quantum Materials Database"}, "values": {"sites": {"Cs": {"Vzz_1e21_V_per_m2": -10.8, "asymmetry": 0.0, "Vzz_axis": "along c", "isotope": "133Cs", "quadrupole_coupling_size_MHz": 0.898, "highest_NQR_line_MHz": 0.192}, "Ce1": {"Vzz_1e21_V_per_m2": null}, "Ce2": {"Vzz_1e21_V_per_m2": null}, "Te": {"Vzz_1e21_V_per_m2": 2.2, "asymmetry": 0.02}, "Se": {"Vzz_1e21_V_per_m2": -0.64, "asymmetry": 0.02}}}, "ground_state": {"method": "r²SCAN+rVV10", "program": "dft", "energy_above_hull_meV_per_atom": 11, "magnetic_order": "antiferromagnetic", "kind_of_order_is_decided_in_this_method": false}, "notes_on_the_results": {"notes": ["In 10²¹ V/m², Vzz comes out as +5.52 (asymmetry 0.01) at Ce1 and +0.06 (asymmetry 0.52) at Ce2. That isn't given as a value, since the f shell may be partly filled, and this calculation can't be relied on for which of its orbitals are filled.", "The remaining notes are on the crystal's structure and ground state.", "The magnetic order is undecided, since the lowest states are too close to rank with confidence.", "Beside the open 4f shell of trivalent Ce, the gap in r²SCAN+rVV10 usually opens at the 4f levels, and one of this size was typically a third of HSE06's in our tests."]}, "run_times": {"this_property": ["r²SCAN+rVV10 single point with electric field gradients (16 atoms, 96 k-points, spin-polarised): 2.8 min on 16 vCPUs (Intel Xeon)."]}}